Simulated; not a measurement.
{"series": "On amorphous SiO₂ with 1.4 free OH per nm², one Si atom takes one SCH₃ after another", "what_changes": "their number", "about": "These values are gathered from the members' own records, and the series may have further members that aren't given here. A pair of members is compared in the methods that have both. The methods disagree on it if two put it in opposite orders, each by more than any stated margin, and it's otherwise too close to tell if one is within that margin. Signs are counted likewise. A percentage is null where the mean size is within the margin. Agreement between methods doesn't show that they're right.", "quantities": [{"quantity": "the energy to take up the last ligand from its acid, in eV", "methods_and_checks": ["A model of a step in thermal atomic layer etching. Materials and reagents are varied systematically, so this pair needn't be a known or workable etch. Each value is the energy of its equation's right side less the left, so a large positive one is a very unfavourable step. What isn't in square brackets is a gas. Each gas is the one written molecule, though some would condense or form dimers, as those of Al and Ga do strongly. Plane-wave PAW DFT, with no zero-point terms. Learned potentials proposed the structures, r²SCAN+rVV10 converged them, and any other method is a single point on those. RPBE has no dispersion term, so can put a state that dispersion binds, as it does a large adsorbed molecule, far too high. This sort missed our check against whether acetylacetone etches oxide powders continuously, a little or not at all, which tests only an order. Over 9 cases, the energy of an atom's whole removal from one flat face in r²SCAN+rVV10 put 7 of 20 like pairs (35%) in the measured order, where the mark was 75% and chance gives 50%. So these energies alone don't tell which oxides an acid etches. No other acid was tested. Split afterwards, 4 of 6 pairs of one valence were right, but only 3 of the other 14. The likely reason is that these energies lack the entropy of the gas that is used up, and so favour a metal that takes more ligands. With two or more ligands on the atom, one search alone can miss a far lower form. "], "members": [{"member": "1", "note": "[surface] + CH₃SH → [Si with 1 SCH₃, 1 H]. The reacting Si is in a strained three-membered ring, so it's probably more reactive than most of a silica surface. The whole face can rebuild to a lower form. Its own record lists a doubt.", "r²SCAN+rVV10": -1.35, "HSE06-D3(BJ)": -1.46, "rev-vdW-DF2": -1.12, "RPBE": -0.26, "ωB97M-V": -1.27}, {"member": "2", "note": "[Si with 1 SCH₃, 1 H] + CH₃SH → [Si with 2 SCH₃, 2 H]. With 2 SCH₃, 1 of the surface's own O has changed site. That state's energy includes this, on which the methods can differ much. By a learned potential, the surface with 2 SCH₃ on its Si atom and 2 H on its O atoms is metastable by about 0.9 eV. The reacting Si is in a strained three-membered ring, so it's probably more reactive than most of a silica surface. The whole face can rebuild to a lower form. Its own record lists a doubt.", "r²SCAN+rVV10": -0.45, "HSE06-D3(BJ)": -0.52, "rev-vdW-DF2": -0.43, "RPBE": 0.06, "ωB97M-V": -0.39}, {"member": "3", "note": "[Si with 2 SCH₃, 2 H] + CH₃SH → [Si with 3 SCH₃, 3 H]. With 2 SCH₃, 1 of the surface's own O has changed site. That state's energy includes this, on which the methods can differ much. With 3 SCH₃, 1 of the surface's own O has changed site. That state's energy includes this, on which the methods can differ much. With 3 SCH₃, the Si atom has moved 3.0 Å from its site, and is already partly removed. By a learned potential, the surface with 3 SCH₃ on its Si atom and 3 H on its O atoms is metastable by about 1.1 eV. The reacting Si is in a strained three-membered ring, so it's probably more reactive than most of a silica surface. The whole face can rebuild to a lower form. Its own record lists a doubt.", "r²SCAN+rVV10": -0.68, "HSE06-D3(BJ)": -0.74, "rev-vdW-DF2": -0.7, "RPBE": -0.68, "ωB97M-V": -0.57}, {"member": "4", "note": "No reliable value was found."}], "agreement": {"margin": 0.03, "all methods but RPBE": {"on_each_member's_sign": {"agree": 3, "disagree": 0}, "on_each_pair's_order": {"agree": 3, "disagree": 0}}, "all methods": {"on_each_member's_sign": {"agree": 2, "disagree": 1}, "on_each_pair's_order": {"agree": 2, "disagree": 1}}, "HSE06-D3(BJ) against r²SCAN+rVV10": {"on_each_member's_sign": {"agree": 3, "disagree": 0}, "on_each_pair's_order": {"agree": 3, "disagree": 0}, "mean_difference": -0.08, "mean_absolute_difference_as_percent_of_the_mean_size": 9.7, "mean_absolute_difference_in_changes_between_members_as_percent_of_their_mean_size": 5.6}, "rev-vdW-DF2 against r²SCAN+rVV10": {"on_each_member's_sign": {"agree": 3, "disagree": 0}, "on_each_pair's_order": {"agree": 3, "disagree": 0}, "mean_difference": 0.0767, "mean_absolute_difference_as_percent_of_the_mean_size": 10.9, "mean_absolute_difference_in_changes_between_members_as_percent_of_their_mean_size": 27.8}, "ωB97M-V against r²SCAN+rVV10": {"on_each_member's_sign": {"agree": 3, "disagree": 0}, "on_each_pair's_order": {"agree": 3, "disagree": 0}, "mean_difference": 0.0833, "mean_absolute_difference_as_percent_of_the_mean_size": 10.1, "mean_absolute_difference_in_changes_between_members_as_percent_of_their_mean_size": 5.6}, "RPBE against r²SCAN+rVV10": {"on_each_member's_sign": {"agree": 2, "disagree": 1}, "on_each_pair's_order": {"agree": 2, "disagree": 1}, "mean_difference": 0.533, "mean_absolute_difference_as_percent_of_the_mean_size": 64.5, "mean_absolute_difference_in_changes_between_members_as_percent_of_their_mean_size": 121.1}}}]}